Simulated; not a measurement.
{"title": "H₂O(g) → OH* + H*, at two top atoms that face each other across a trough (bare In and bare N) on InN(10-10)", "sort": "dissociative adsorption", "process": "epitaxy on InN from the vapour, or its doping, pretreatment or contamination", "equation": "H₂O(g) → OH* + H*", "surface": "InN(10-10): the unreconstructed m-plane. It is clean. The site is two top atoms that face each other across a trough (In and N), which are bare. In the equation, * marks a group on the surface.", "molecules": ["water"], "series": [{"series": "dissociative adsorption, as the crystal changes (reaction: H₂O(g) → OH* + H*; face: (10-10); cover of the other sites: none; site: two top atoms that face each other across a trough)", "what_changes": "the crystal", "here": "InN, at two top atoms that face each other across a trough (bare In and bare N)"}, {"series": "dissociative adsorption, as the site changes (reaction: H₂O(g) → OH* + H*; crystal: InN; face: (10-10); cover of the other sites: none)", "what_changes": "the site", "here": "at two top atoms that face each other across a trough (bare In and bare N)"}, {"series": "dissociative adsorption, as the reaction changes (crystal: InN; face: (10-10); cover of the other sites: none; at two top atoms that face each other across a trough (bare In and bare N))", "what_changes": "the reaction", "here": "H₂O(g) → OH* + H*"}], "method": {"slab": "The slab has 6 atomic layers, and was built at the bulk's r²SCAN+rVV10 lattice constants. Its lowest two layers are held, as is the underside's ending of H. The top's reconstruction and cover were chosen, and weren't tested against others. For this record DFT relaxed all but the 48 held atoms of the slab's 112 (In₄₈N₄₈H₁₆), in a periodic cell of 14.15 by 11.41 Å at 90° (1.61 nm²) that is 25 Å high.", "dft": "Plane-wave PAW DFT in our DFT code, with a cutoff of 540 eV (around which the plane waves fade out), a 2×2 mesh of k-points shifted from Γ by 0.5 and 0.5 of a step, Gaussian smearing of 0.02 eV and a dipole correction. Each gas is one molecule in a box, at the same cutoff. Structures were converged on r²SCAN+rVV10's own forces, to 0.03 eV/Å unless a doubt says otherwise, by our optimiser, in which a learned potential only chooses the next point. Each energy is then a single point with a search for lower electronic states, magnetic ones included. The values in HSE06-D3(BJ), rev-vdW-DF2 and RPBE are such single points on r²SCAN+rVV10's structures, and not those methods' own minima or saddles. RPBE has no dispersion term, so can put a state that dispersion binds, as it does a large adsorbed molecule, far too high.", "search": "Paths were searched with the potential PET-MAD (PET-MAD-S 1.6, learned from r²SCAN without spin), with D3(BJ) added. From 2 choices of reacting atoms it relaxed 95 poses with the bonds half made, tried to climb from 4 of them to saddles, and drove the bonds from 10 other starts, and found 6 paths, repeats included. The choices were of these sorts: OH goes to the In atom and H to the N atom; OH goes to the N atom and H to the In atom. One of the lowest paths was then tried in DFT. A lower path, or another reaction altogether, may exist. Any barrier between the gas and the path's start wasn't searched for in DFT.", "zero_point_terms": "They are harmonic, from the vibrations of 11 atoms at and around the reacting bonds, with all the others held. Each is for r²SCAN+rVV10's own states, and needn't suit a method whose value is between others."}, "known_errors": ["This sort of step missed our check against measurements. Against 3 measured activation energies of hydrides' and HCl's sticking on Si(001) and Ge(001), with zero-point terms added and the lowest of our mechanisms for each, r²SCAN+rVV10 was off by 0.33 eV on average (98% of their mean size), and too low in each. On the same structures the error was 0.26 eV (77%) in HSE06-D3(BJ), 0.21 eV (62%) in rev-vdW-DF2, 0.19 eV (57%) in RPBE. An apparent activation energy of sticking is only a rough measure of the saddle's energy from the gas.", "In 94 random steps of this kind, a second search with two to four times the tries found a path more than 0.1 eV lower, or one with no barrier, in 6, where barriers averaged 1.0 eV. Six slower ones hadn't ended, and neither search can find a mechanism that wasn't among its routes.", "On our structures, mostly of non-metals, VASP's single points repeated 133 of r²SCAN+rVV10's barriers to 0.008 eV on average (1% of their mean size), and 159 reaction energies to 0.012 eV (1%). A finer k-mesh moved such values by under 0.01 eV on average (under 1%), and by 0.17 eV at most.", "Energies are electronic ones, extrapolated to no smearing, with no zero-point, thermal or entropy terms and no spin–orbit coupling. They hold for this slab and coverage, and the slab's size wasn't varied for this case."], "reacting_bonds": {"site_and_mechanism": "OH goes to the In atom and H to the N atom", "bonds_to_form": ["O113–In2", "H114–N14"], "bonds_to_break": ["O113–H114"]}, "outcome": "No barrier was found along this path. DFT followed it downhill to the reacted state. It starts 0.38 eV below the reactants apart, with the gas's nearest atom 2.7 Å from one of the surface's. The gas can also stay whole, as the adsorbed complex, and the barrier from that is unknown.", "values": [{"quantity": "barrier from the path's start to its end", "definition": "No saddle was found, in r²SCAN+rVV10. The other methods didn't test that.", "eV": {"r²SCAN+rVV10": 0.0}}, {"quantity": "adsorption energy", "definition": "The energy of the adsorbed complex less that of the reactants apart. It's negative where the gas binds, before it reacts. Only places near the reacting sites were searched.", "eV": {"r²SCAN+rVV10": -0.87, "HSE06-D3(BJ)": -0.82, "rev-vdW-DF2": -0.72, "RPBE": -0.39}, "agreement": "The slab's 3 methods with dispersion agree on the sign, and span 0.15 eV, or 17% of r²SCAN+rVV10's value. RPBE, without dispersion, has the same sign as r²SCAN+rVV10.", "zero_point_term_to_add_eV": {"r²SCAN+rVV10": 0.08}}, {"quantity": "reaction energy", "definition": "The energy of the path's end less that of the reactants apart. It's negative where the step releases energy. The product is the minimum in which this path ends, and may not be the lowest.", "eV": {"r²SCAN+rVV10": -2.09, "HSE06-D3(BJ)": -2.04, "rev-vdW-DF2": -1.86, "RPBE": -1.53}, "agreement": "The slab's 3 methods with dispersion agree on the sign, and span 0.23 eV, or 11% of r²SCAN+rVV10's value. RPBE, without dispersion, has the same sign as r²SCAN+rVV10.", "zero_point_term_to_add_eV": {"r²SCAN+rVV10": 0.08}}], "states": {"about": "All of these are r²SCAN+rVV10's, unless a key names another method. An atom's number is its place in the cell, and a bonded neighbour is any atom within about 1.3 times the sum of the covalent radii, which at a saddle can be a mere contact. Energies count from the surface before the step, with any arriving gas far away. Stiff vibrations are the harmonic ones above 1300 cm⁻¹, of the atoms around the reacting bonds alone. A slab's gap and edges are those of the whole thin slab at its k-points, surface states and underside included, so they aren't the material's own. Those points omit Γ, so they can overstate even the slab's gap, and serve only to compare states. Where a molecule has no bound empty level, its LUMO is a state of its box. The dipole is the whole cell's, and is positive where its positive end is on top.", "in_order": [{"state": "the surface before the step", "is": "a minimum", "bonded_neighbours_Å": {"In2": "N6 2.04, N23 2.12, N22 2.12", "N14": "In10 2.04, In18 2.11, In19 2.11"}, "bader_charges_e": {"In2": 1.42, "N14": -1.45}, "gap_eV": {"r²SCAN+rVV10": 1.18, "HSE06-D3(BJ)": 1.8}, "band_edges_from_the_vacuum_eV": {"r²SCAN+rVV10": {"highest_filled": -5.42, "lowest_empty": -4.24}, "HSE06-D3(BJ)": {"highest_filled": -5.75, "lowest_empty": -3.95}}, "dipole_e_Å": 0.51}, {"state": "the arriving gas", "is": "a molecule of H₂O", "lengths_Å": {"O113–H114": 0.96}, "stiff_vibrations_per_cm": [1642, 3812, 3915], "bonded_neighbours_Å": {"O113": "H114 0.96, H115 0.96", "H114": "O113 0.96"}, "bader_charges_e": {"O113": -1.14, "H114": 0.57}, "homo_lumo_gap_eV": {"r²SCAN+rVV10": 7.22, "HSE06-D3(BJ)": 7.97}}, {"state": "the adsorbed complex", "is": "a minimum off the path, the lowest that was found with the gas whole, which may lie at another site", "energy_eV": -0.87, "lengths_Å": {"O113–H114": 0.96, "O113–In2": 2.31, "H115–In2": 2.32}, "stiff_vibrations_per_cm": [1565, 2854, 3812], "bonded_neighbours_Å": {"In2": "N6 2.09, N22 2.12, N23 2.12, O113 2.31", "O113": "H114 0.96, H115 1.01, In2 2.31", "H114": "O113 0.96", "H115": "O113 1.01"}, "bader_charges_e": {"In2": 1.56, "O113": -1.22, "H114": 0.59, "H115": 0.62, "sum over the atoms from the gas": -0.01}, "gap_eV": {"r²SCAN+rVV10": 1.2, "HSE06-D3(BJ)": 1.82}, "dipole_e_Å": 0.74}, {"state": "the path's start", "is": "no minimum, but the point from which DFT's free relaxation began, as the potential's search placed it", "energy_eV": -0.38, "lengths_Å": {"O113–In2": 3.57, "H114–N14": 2.75, "O113–H114": 0.97}}, {"state": "the path's end", "is": "a minimum", "energy_eV": -2.09, "lengths_Å": {"O113–In2": 2.05, "H114–N14": 1.03, "O113–H114": 2.11}, "stiff_vibrations_per_cm": [3348, 3845], "bonded_neighbours_Å": {"In2": "O113 2.05, N6 2.09, N23 2.20, N22 2.20", "N14": "H114 1.03, In10 2.10, In18 2.18, In19 2.18", "O113": "H115 0.96, In2 2.05", "H114": "N14 1.03"}, "bader_charges_e": {"In2": 1.62, "N14": -1.43, "O113": -1.24, "H114": 0.43, "sum over the atoms from the gas": -0.26}, "gap_eV": {"r²SCAN+rVV10": 1.02, "HSE06-D3(BJ)": 1.65}, "dipole_e_Å": 0.58}]}, "structures": {"about": "Positions in Å of the reacting groups and the atoms that hold them, with the vacuum along +z. The slab is periodic in its plane, so two bonded atoms may be printed a cell apart. The minima and saddles are r²SCAN+rVV10's.", "the path's start": "In2 5.30 2.98 14.64; N6 5.31 5.02 14.84; In10 5.31 -2.71 14.55; N14 5.30 -0.69 14.90; In18 3.54 -0.04 13.91; In19 7.07 -0.04 13.91; N22 3.55 2.11 13.81; N23 7.06 2.11 13.81; O113 5.21 1.28 17.78; H114 5.22 0.38 17.43; H115 5.13 1.18 18.73", "the path's end": "In2 5.31 2.94 14.87; N6 5.31 5.03 14.83; In10 5.31 -2.86 14.55; N14 5.31 -0.78 14.76; In18 3.49 0.02 13.85; In19 7.12 0.02 13.85; N22 3.57 2.15 13.77; N23 7.05 2.14 13.77; O113 5.32 1.62 16.44; H114 5.31 -0.36 15.71; H115 5.27 2.02 17.31"}, "run_times": ["relaxations with the learned potential PET-MAD and D3(BJ) (112 atoms): 45 s on 8 vCPUs (AMD EPYC).", "search for the step's paths with the learned potential PET-MAD and D3(BJ) (115 atoms): 1,553 s on 16 vCPUs (AMD EPYC).", "r²SCAN+rVV10 relaxation in our DFT code, with the learned potential PET-MAD choosing the steps, 2 runs (112 to 115 atoms): 69 to 121 s each on 16 vCPUs (AMD EPYC, Intel Xeon).", "r²SCAN+rVV10 single point in our DFT code, with a search for lower electronic states, 4 runs (112 to 115 atoms): 139 to 349 s each on 16 vCPUs (AMD EPYC, Intel Xeon).", "r²SCAN+rVV10 relaxation of a molecule in our DFT code, with the learned potential PET-MAD choosing the steps (3 atoms): 17 s on 8 vCPUs (AMD EPYC).", "r²SCAN+rVV10 single point of a molecule in our DFT code, with a search for lower electronic states (3 atoms): 13 s on 8 vCPUs (AMD EPYC).", "r²SCAN+rVV10 search for saddles and their ends in our DFT code, with the learned potential PET-MAD choosing the steps (115 atoms): 492 s on 16 vCPUs (AMD EPYC).", "rev-vdW-DF2 single point of a molecule in our DFT code, with a search for lower electronic states (3 atoms): 9 s on 8 vCPUs (AMD EPYC).", "RPBE single point of a molecule in our DFT code, with a search for lower electronic states (3 atoms): 5 s on 8 vCPUs (AMD EPYC).", "HSE06-D3(BJ) single point of a molecule in our DFT code, with a search for lower electronic states (3 atoms): 10 s on 8 vCPUs (AMD EPYC).", "rev-vdW-DF2 single point in our DFT code, with a search for lower electronic states (112 atoms): 159 s on 16 vCPUs (AMD EPYC).", "RPBE single point in our DFT code, with a search for lower electronic states (112 atoms): 97 s on 16 vCPUs (AMD EPYC).", "HSE06-D3(BJ) single point in our DFT code, with a search for lower electronic states (112 atoms): 29 s on one H100.", "rev-vdW-DF2 single points on 2 structures in our DFT code, with a search for lower electronic states (115 atoms): 378 s on 16 vCPUs (AMD EPYC).", "RPBE single points on 2 structures in our DFT code, with a search for lower electronic states (115 atoms): 266 s on 16 vCPUs (AMD EPYC).", "HSE06-D3(BJ) single points on 2 structures in our DFT code, with a search for lower electronic states (115 atoms): 60 s on one H100.", "r²SCAN+rVV10 force constants by finite differences in our DFT code, 3 runs (112 to 115 atoms): 917 to 1,324 s each on 16 vCPUs (AMD EPYC).", "r²SCAN+rVV10 force constants by finite differences in our DFT code (3 atoms): 33 s on 8 vCPUs (AMD EPYC)."]}